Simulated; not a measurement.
{"formula": "MgTiN2", "space_group": "Pnma", "property": "electric field gradients and quadrupole couplings", "method": {"name": "r²SCAN", "program": "dft", "known_error": "In our tests on 74 crystals, 83 quadrupole couplings of various elements lay typically 10% from the measured ones, and within 25% four times in five, though small ones can be far off."}, "notes": ["The gradients are for atoms at rest. Vzz is the tensor's principal value of largest size. A coupling is the size of eQVzz/h, for the isotope's tabulated quadrupole moment Q (Stone, IAEA, INDC(NDS)-0833, 2021). A site's number counts its element's sites in the structure's order."], "structure": {"cell": {"a": 6.073, "b": 4.258, "c": 7.077}, "sites": [["Mg", "4c", 0.0839, 0.25, 0.1198], ["Ti", "4c", 0.0772, 0.25, 0.6282], ["N", "4c", 0.4031, 0.25, 0.64], ["N", "4c", 0.4294, 0.25, 0.1117]], "relaxed_in": "r²SCAN", "starting_structure": "a calculated one from the Materials Project"}, "values": {"sites": {"Mg": {"Vzz_1e21_V_per_m2": -0.96, "asymmetry": 0.06, "isotope": "25Mg", "quadrupole_coupling_size_MHz": 4.63, "highest_NQR_line_MHz": 1.39}, "Ti": {"Vzz_1e21_V_per_m2": 1.88, "asymmetry": 0.58, "isotope": "49Ti", "quadrupole_coupling_size_MHz": 11.2, "highest_NQR_line_MHz": 2.32}, "N1": {"Vzz_1e21_V_per_m2": 0.68, "asymmetry": 0.16, "Vzz_axis": "towards a neighbouring Mg", "isotope": "14N", "quadrupole_coupling_size_MHz": 0.336, "highest_NQR_line_MHz": 0.266}, "N2": {"Vzz_1e21_V_per_m2": 0.64, "asymmetry": 0.72, "Vzz_axis": "along b (towards a neighbouring Ti)", "isotope": "14N", "quadrupole_coupling_size_MHz": 0.316, "highest_NQR_line_MHz": 0.294}}}, "ground_state": {"method": "r²SCAN", "program": "dft", "energy_above_hull_meV_per_atom": 36, "magnetic_order": "none"}, "notes_on_the_results": {"notes": ["By Löwdin's projections, N1's p orbital along the axis of Vzz holds 1.55 electrons, and the two across it 1.53 each on average; N2's p orbital along the axis of Vzz holds 1.45 electrons, and the two across it 1.53 each on average. These counts move charge from anions to cations, so they compare only between sites with like neighbours, and to about 0.03 electron. In our tests an imbalance of under 0.2 electron followed the gradient poorly.", "The remaining notes are on the crystal's structure and ground state.", "The crystal lies 36 meV per atom above another structure of this formula, one from the Materials Project in space group R-3m.", "At its size, the gap in r²SCAN is typically 20 to 40% too narrow, by our tests, and can be under half the real one."]}, "run_times": {"this_property": ["r²SCAN single point with electric field gradients (16 atoms, 210 k-points): 20 s on 4 vCPUs (Intel Xeon).", "r²SCAN single point (16 atoms, 210 k-points): 17 s on 4 vCPUs (AMD EPYC).", "Together these used 2.5 vCPU-minutes."]}}